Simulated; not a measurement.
{"formula": "Ba2RuO4", "space_group": "I4/mmm", "property": "Mössbauer parameters", "of": {"nucleus": "99Ru"}, "method": {"name": "r²SCAN", "program": "dft", "known_error": "In our tests its isomer shifts missed 11 measured ones by 0.06 mm/s on average, of a range of 1.9."}, "notes": ["The parameters are for atoms at rest. Velocities are for the γ ray of 89.4 keV. The coupling is eQVzz, for the excited level's tabulated quadrupole moment Q of +231 mb (Stone, IAEA, INDC(NDS)-0833, 2021).", "The hyperfine field rests on the calculated magnetic order, leaves out its orbital and dipolar parts, which can be as large, and isn't given as a value. In our tests on two oxides, with parallel spins, it was 0.9 and 2.9 times the measured one.", "The isomer shift is against Ru metal, from the density at the nucleus by a straight line that is fitted to the measured shifts of 11 sites. Four of those are complex ions, which we calculated in salts of our own choice. We haven't compared this nucleus's calculated couplings with measured ones.", "The gradients are those of the magnetic state, whose order, uneven filling of the orbitals or slight distortion can give a site a gradient or an asymmetry that the structure's symmetry forbids.", "The gradient at Ru depends on how its open d shell is filled, which spin–orbit coupling, left out here, can change. In our tests on four salts of Fe with nearly degenerate d orbitals, the splittings were mostly 1.6 to 3 times too large.", "The remaining notes are on the crystal's structure and ground state.", "Without a U, r²SCAN can turn an insulating oxide or halide with moments into a metal.", "r²SCAN can give a metal moments that are too large, or that the real one lacks, and can choose the wrong order."], "caution": "Some of these results are doubtful; see the notes after them.", "values": {"sites": {"Ru": {"isomer_shift_mm_per_s": -0.36, "quadrupole_coupling_mm_per_s": -0.47, "Vzz_1e21_V_per_m2": -6.1, "asymmetry": 0, "Vzz_axis": "along c (towards a neighbouring O)", "contact_hyperfine_field_T": null}}}, "structure": {"cell": {"a": 4.002, "c": 13.385}, "sites": [["Ba", "4e", 0, 0, 0.3549], ["Ru", "2a", 0, 0, 0], ["O", "4c", 0, 0.5, 0], ["O", "4e", 0, 0, 0.1531]], "relaxed_in": "r²SCAN", "starting_structure": "a calculated one from the Materials Project"}, "ground_state": {"method": "r²SCAN", "program": "dft", "energy_above_hull_meV_per_atom": 0, "magnetic_order": "ferromagnetic", "kind_of_order_is_decided_in_this_method": false}, "notes_on_the_results": {"notes": ["At Ru, a coarser mesh of k-points changes the quadrupole coupling by 0.03 mm/s.", "At Ru the calculation gives a contact hyperfine field of −35.4 T, counted as positive along the crystal's net spin moment.", "By Löwdin's projections, Ru's d orbitals hold 6.27 electrons, and dxy + dx²−y² − (dxz + dyz)/2 − dz² is −0.09, with z along the axis of Vzz. These counts move charge from anions to cations, so they compare only between sites with like neighbours, and to about 0.03 electron. A positive imbalance makes Vzz more positive, but uneven p orbitals, which aren't counted, often outweigh it.", "The remaining notes are on the crystal's structure and ground state.", "The magnetic order is undecided, since the lowest states are too close to rank with confidence.", "The ground state leaves out spin–orbit coupling, which is strong on Ru, and can change or remove the moments, and with them the order and any gap."]}, "run_times": {"this_property": ["r²SCAN single point with electric field gradients, 2 runs (7 atoms, spin-polarised): 14 s (1,728 k-points) and 36 s (3,888 k-points) on 16 vCPUs (AMD EPYC).", "r²SCAN single point (7 atoms, 1,600 k-points, spin-polarised): 18 s on 16 vCPUs (AMD EPYC).", "Together these used 18 vCPU-minutes."]}}